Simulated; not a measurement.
{"formula": "Ca2ZnFeSi4O12", "space_group": "C2", "property": "orbital make-up of the electronic states", "method": {"name": "r²SCAN+U (U = 2.5 eV on Fe), with Löwdin's projections of the states", "program": "our DFT code", "known_error": "In our tests on eleven compounds of Cr to Ni, VASP's U, which acts on other orbitals than our DFT code's, gave the d states 1 to 9 points more of the valence edge, in one made the lowest empty state another band's, and moved the d states' centre up by up to 0.4 eV and the anion's p down by up to 0.6 in the five where those were compared, while another choice of orbitals often changes a share by 10 to 60% of itself."}, "notes": ["Our DFT code projects the states on free atoms' orbitals, made orthogonal by Löwdin's method, and our own script averages over energy, so counts and shares are approximate.", "A shell's centre is the mean energy of the middle 80% of its filled states, over all its element's atoms, and its marks are the means around their 10% and 90% points. Its count includes its share of the bonds, so a formally empty shell has one too.", "What a shell has below the lowest energy that is counted, as in the 2s bands of N, O and F, is left out, so its count can be short.", "In our tests against measurement (in arXiv:1505.05245 and arXiv:2007.11150), r²SCAN put the d states of Zn and Cd 1.6 to 3.2 eV too high.", "Energies are from the valence-band top, and states are counted down to −12 eV, or −17 for Zn 3d. A shell may have gaps between its marks, so its centre is a mean and needn't be a level. Weight in a distant band can pull a mark far out, and the centre too.", "The U lowers the filled states of the shell that it acts on and raises the empty ones, so these figures depend on its size.", "The shares of the highest filled and the lowest empty state are means over any states that are degenerate with them. Those within 0.3 eV can differ, since a flatter band nearby can outweigh that state.", "The empty d shell of Ca is projected on for the shares, and not for the counts.", "The d shell of Ca is wide enough to take in part of the neighbours' states, so its weight in the filled states can be too high.", "The remaining notes are on the crystal's structure and ground state.", "In our tests on oxides, the gap in r²SCAN with a U missed measured ones by 0.5 eV on average, and was about as often too wide as too narrow.", "r²SCAN+U can choose the wrong magnetic order, or give one to a crystal that really has none."], "caution": "Some of these results are doubtful; see the notes after them.", "structure": {"cell": {"a": 9.825, "b": 8.993, "c": 5.261, "beta": 105.33}, "sites": [["Ca", "2a", 0, 0, 0], ["Ca", "2b", 0, 0.5988, 0.5], ["Zn", "2a", 0, 0.3922, 0], ["Fe", "2b", 0, 0.2059, 0.5], ["Si", "4c", 0.2124, 0.705, 0.0168], ["Si", "4c", 0.2131, 0.89, 0.5185], ["O", "4c", 0.1174, 0.3891, 0.3956], ["O", "4c", 0.1186, 0.2093, 0.9032], ["O", "4c", 0.138, 0.5495, 0.9254], ["O", "4c", 0.1377, 0.0445, 0.427], ["O", "4c", 0.1491, 0.8165, 0.7543], ["O", "4c", 0.1509, 0.7782, 0.2561]], "relaxed_in": "r²SCAN+U (U = 2.5 eV on Fe)", "starting_structure": "a calculated one from the Materials Project"}, "values": {"filled_shells": {"Zn 3d": {"electrons_per_atom": 10.0, "centre_eV": -5.67, "lower_mark_eV": -7.0, "upper_mark_eV": -3.4}, "Fe 3d": {"electrons_per_atom": 6.2, "centre_eV": -3.25, "lower_mark_eV": -6.3, "upper_mark_eV": -0.3}, "Si 3p": {"electrons_per_atom": 0.9, "centre_eV": -6.76, "lower_mark_eV": -9.3, "upper_mark_eV": -3.8}, "O 2p": {"electrons_per_atom": 5.2, "centre_eV": -5.0, "lower_mark_eV": -8.2, "upper_mark_eV": -2.8}}, "shares_within_0.3_eV_of_the_valence_band_top_percent": {"Fe 3d": 91, "O 2p": 7, "the rest": 1}, "shares_within_0.3_eV_of_the_conduction_band_bottom_percent": {"Fe 3d": 9, "Ca 3d": 3, "O 2p": 3, "Si 3p": 1, "the rest": 84}, "shares_of_the_highest_filled_state_percent": {"Fe 3d": 92, "O 2p": 6, "the rest": 1}, "shares_of_the_lowest_empty_state_percent": {"Ca 3d": 3, "O 2p": 1, "the rest": 95}}, "ground_state": {"method": "r²SCAN+U", "program": "our DFT code", "energy_above_hull_meV_per_atom": 6, "magnetic_order": "antiferromagnetic"}, "notes_on_the_results": {"notes": ["The rest of the states lies in shells that aren't named, such as most elements' outer s, or in no orbital, as between the atoms. At the conduction-band bottom it is so large that the named shells are a poor description. Most metals' empty p shells aren't projected on, so their neighbours' counts and shares take in part of that weight.", "The remaining notes are on the crystal's structure and ground state.", "The electrons with a U may settle in several states, and this is the lowest that a search found in this cell."]}, "run_times": {"this_property": ["Our DFT code, r²SCAN+U single point with density of states, 2 runs (40 atoms, 45 k-points, 462-point k-mesh for the density of states, spin-polarised): 4.5 to 6.2 min each on 16 vCPUs (AMD EPYC).", "Of these, the runs added for the analysis of the shells (methods run: r²SCAN+U) used 73 vCPU-minutes.", "Of these, the runs added for the analysis of the band edges (methods run: r²SCAN+U) used 99 vCPU-minutes.", "A calculation may also rest on runs that weren't added for it."]}}